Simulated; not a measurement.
{"formula": "ThV2O6", "space_group": "C2/m", "property": "effective masses", "method": {"name": "r²SCAN+U without spin–orbit coupling or phonons, as the bare bands' conductivity masses, averaged over each edge's carriers at 300 K", "program": "The DFT code and BoltzTraP2 26.3.1"}, "notes": ["A carrier's mass is the harmonic mean over directions.", "The distance to the next band is the least at one k-point, among the states within 0.1 eV of the edge.", "A density-of-states mass is that of one band with both spins which would hold as many carriers.", "The moments are held in their order, which a real crystal may have lost at 300 K. Another order, even of nearly the same energy, can halve or double a heavy mass.", "These masses can depend strongly on the U, and with the same U two codes differed by a quarter in one of our tests. Real carriers in such a crystal may hop as small polarons, which are left out.", "In reality an actinide's 5f bands are much changed by spin–orbit coupling and by correlation, which are left out, so the figures for any edge that is made of them are only a rough guide.", "Coordinates of k are in the reciprocal axes of the conventional cell.", "The remaining notes are on the crystal's structure and ground state.", "r²SCAN+U can choose the wrong magnetic order, or give one to a crystal that really has none.", "A U can give moments to a compound with one d electron that really has none, as it does the metal SrVO₃, and VO₂, whose ions really pair.", "With a U, an order of the d orbitals can distort a crystal far more than it really does."], "caution": "Some of these results are doubtful; see the notes after them.", "structure": {"cell": {"a": 4.934, "b": 8.974, "c": 4.987, "beta": 91.82}, "sites": [["Th", "2a", 0, 0, 0], ["V", "4h", 0, 0.339, 0.5], ["O", "4i", 0.3687, 0, 0.7174], ["O", "8j", 0.1887, 0.1818, 0.2865]], "relaxed_in": "r²SCAN+U (U = 1 eV on V)", "starting_structure": "a guess, made by putting other elements into another crystal's structure, and relaxing or resizing it with learned potentials"}, "values": {"electron_mass_mₑ": 5.3, "electron_masses_by_direction_mₑ": {"at 15° from [101]": 3.5, "along b": 6.3, "at 15° from [10−1]": 7.7}, "electron_density_of_states_mass_mₑ": 6.2, "effective_density_of_conduction_states_at_300_K_per_cm3": 3.8e+20, "conduction_bottom_at": "near k = (0.24, 0.97, −0.41)", "distance_to_the_next_conduction_band_of_its_spin_eV": 0.05, "distance_to_the_conduction_bottom_of_the_other_spin_eV": 0.75, "hole_mass_mₑ": 2.5, "hole_masses_by_direction_mₑ": {"at 14° from [10−1]": 1.6, "at 13° from [101]": 3.0, "along b": 4.4}, "hole_density_of_states_mass_mₑ": 1.4, "effective_density_of_valence_states_at_300_K_per_cm3": 4.4e+19, "valence_top_at": "zone-boundary point k = (0, 1, 0.5)", "distance_to_the_next_valence_band_of_its_spin_eV": 0.15, "distance_to_the_valence_top_of_the_other_spin_eV": 1.68}, "ground_state": {"method": "r²SCAN+U", "program": "dft", "energy_above_hull_meV_per_atom": 26, "magnetic_order": "ferromagnetic", "kind_of_order_is_decided_in_this_method": false}, "notes_on_the_results": {"notes": ["The gap of these bands, 1.18 eV, is well under HSE06's, 2.67, but HSE06 can overstate the gaps of such compounds, so either may be the nearer.", "The remaining notes are on the crystal's structure and ground state.", "The crystal's relaxation began in space group P-31m with 9 atoms in the primitive cell, and didn't keep that symmetry.", "Learned potentials relaxed some other structures of this formula and put them higher, and DFT didn't calculate them, so one may still be lower.", "The magnetic order is undecided, since the lowest states are too close to rank with confidence."], "on_the_method": {"known_error": "We have no test on magnets or on bands as narrow as its electrons', whose masses depend strongly on the functional and the U, and whose real carriers often hop as small polarons."}}, "run_times": {"this_property": ["r²SCAN+U single point with band energies, 6 runs (9 atoms, 360 k-points, spin-polarised): from 8 s (bands at 1 k-point) to 44 s (bands at 320 k-points) on 16 vCPUs (Intel Xeon), summing to 1.9 min.", "BoltzTraP2, band interpolation and Boltzmann transport (9 atoms, 6 bands, 467 irreducible k-points): 12 s on 4 vCPUs (AMD EPYC).", "Together these used 31 vCPU-minutes."]}}